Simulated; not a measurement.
{"formula": "Ba2ZnSb2", "space_group": "Ibam", "property": "point defect", "of": {"defect": "O on Sb's site"}, "method": {"name": "r²SCAN+rVV10 supercell at one k-point, searched from several starting structures in PBEsol, corrected for its size, and set against HSE06's band edges", "program": "VASP 6.6.1, with our DFT code for the band edges and the permittivity, and pydefect 0.10.1 for the correction", "known_error": "Twenty donors' levels were 0.15 eV from measured ones on average, but the seven deeper than 0.1 eV were 0.4 off and the worst 1.4; formation energies were 0.5 eV off for Schottky and Frenkel pairs, nearly all in halides, and a like calculation of neutral oxygen vacancies was 0.8 eV off."}, "notes": ["Charges from +1 to −1 were calculated, in a supercell of 50 atoms whose images lie 13.1 Å apart. There, at one mean-value k-point, away from Γ, VASP relaxed eleven defect structures with PBEsol, and then, with r²SCAN+rVV10, the best at each charge that the defect held. A relaxation stops, often at its first step in the second functional, once it is predicted to gain under 4 meV more in the first or 8 meV in the second, and that gain is counted. One that runs out of steps may have up to 50 meV left. The size correction (after Kumagai and Oba) uses a static permittivity of 16 to 23 by axis.", "O₂ is taken as no richer than at 1000 K and 1 bar, and all else is at 0 K.", "Only the nearest neighbours are listed, so longer bonds may be left out.", "The remaining notes are on the crystal's structure and ground state.", "Without spin–orbit coupling, a narrow gap in r²SCAN+rVV10 of a compound of Sb, Te, Hg or Tl can be too wide as well as too narrow.", "With spin–orbit coupling a gap in r²SCAN+rVV10 is usually too narrow, so it needn't be nearer the real one than the gap without."], "structure": {"cell": {"a": 7.197, "b": 14.161, "c": 6.966}, "sites": [["Ba", "8j", 0.2038, 0.3632, 0], ["Zn", "4a", 0, 0, 0.25], ["Sb", "8j", 0.2054, 0.1104, 0]], "relaxed_in": "r²SCAN+rVV10", "starting_structure": "a measured one from the Crystallography Open Database"}, "values": {"host_band_gap_eV": 0.8, "stable_charges": [1, -1], "further_charges_may_be_stable": true, "transition_levels": [{"charges": "+1/-1", "above_valence_band_eV": 0.5, "below_conduction_band_eV": 0.3}], "formation_energy_with_fermi_level_at_valence_band_top_eV": {"+1": 1.67, "0": 2.18, "-1": 2.67}, "formation_energy_with_fermi_level_in_mid_gap_eV": 2.07, "growth_for_these_energies": {"favours_the_defect": "most", "chemical_potentials_from_elements_at_0_K_eV": {"O": -3.99, "Sb": -0.93}, "in_equilibrium_with": ["solid BaZn₁₃ from the Materials Project", "solid Ba₄Sb₂O from the Materials Project", "solid Ba₂Zn₂Sb₂O from OQMD"]}, "capture_of_a_carrier": {"charge_before": -1, "captures": "hole", "zero_phonon_line_eV": 0.49, "relaxation_energy_eV": 0.29, "mean_phonon_energy_meV": 11, "huang_rhys_factor": 26.3, "classical_barrier_to_nonradiative_capture_eV": 0.03, "emission_peak_if_radiative_eV": null, "emission_width_at_300_K_eV": null}}, "ground_state": {"method": "r²SCAN+rVV10", "program": "our DFT code", "energy_above_hull_meV_per_atom": 0, "magnetic_order": "none"}, "notes_on_the_results": {"notes": ["Aligned by the mean electrostatic potential, HSE06's valence-band top lies 0.15 eV below r²SCAN+rVV10's, and its conduction-band bottom 0.16 eV above r²SCAN+rVV10's, whose gap is 0.48 eV with the supercell's settings. These values leave out spin–orbit coupling, which narrows the ground state's gap by 0.20 eV. Unless it is said below, a deep level stays put while those edges move, so its depth changes by that edge's shift.", "The level (+1/−1) takes more than one electron at once, but there the charge 0 lies 0.01 eV higher, so near that a negative U isn't shown.", "At a charge of +1, it has 3 Ba at 2.48 Å, where Sb had 2 Zn at 2.77 Å and 6 Ba at 3.56 to 3.63 Å (of which 3 Ba are now 4.29 to 4.87 Å away and 2 Zn are now 4.07 to 4.66 Å away), and lies 1.6 Å off the site. At a charge of −1, it has 3 Ba at 2.43 to 2.45 Å, where Sb had 2 Zn at 2.77 Å and 6 Ba at 3.56 to 3.63 Å (of which 3 Ba are now 4.27 to 5.14 Å away and 2 Zn are now 3.96 to 4.29 Å away), and lies 1.8 Å off the site.", "At a charge of −1 the defect can capture a hole from the valence-band top, which frees 0.49 eV. The atoms then move, by 5.0 amu^½ Å in mass-weighted distance, and give 0.29 eV to phonons, so the emission peaks at 0.20 eV. Of that relaxation, 0.06 eV is the correction for the cell's size, mostly for the ions' polarisation beyond it. The motion and its forces are only those within the cell. By the forces that set off that motion, the phonons' mean energy is 11 meV, and so the Huang–Rhys factor is 26. That makes the band 0.13 eV wide at half its height in the cold, and 0.29 eV at 300 K. The two states' parabolas cross 0.03 eV up, which is the classical barrier to capture without light. Any error in HSE06's gap passes into these energies. This capture is at the level (0/−1), 0.49 eV above the valence-band top and 0.31 eV below the conduction-band bottom. That isn't among the levels above, since the state at a charge of 0 misses being stable by 0.01 eV where it comes nearest. In that state, with one unpaired electron and 53% of the atoms' spin on two Zn, one Sb and one O, it has 3 Ba at 2.45 Å, where Sb had 2 Zn at 2.77 Å and 6 Ba at 3.56 to 3.63 Å (of which 3 Ba are now 4.28 to 5.01 Å away and 2 Zn are now 4.04 to 4.51 Å away), and lies 1.7 Å off the site. Stiff modes rule the phonons' mean energy, so the Huang–Rhys factor is a lower bound. By these energies so much of what the capture frees goes to phonons that it would hardly give light, so its peak and width are only for information. In our tests in GaN, this method's emission peaks were 0.15 to 0.9 eV too low."]}, "run_times": {"this_property": ["Our DFT code, r²SCAN single point, 2 runs (10 atoms): 12 s (32 k-points) and 15 s (128 k-points) on 4 vCPUs (AMD EPYC).", "Our DFT code, r²SCAN single point with band energies (10 atoms, 72 k-points, bands at 80 k-points): 10 s on 16 vCPUs (AMD EPYC).", "Our DFT code, r²SCAN single point with band energies, 2 runs (10 atoms): 9 s (48 k-points, bands at 4 k-points) and 18 s (72 k-points, bands at 22 k-points) on 4 vCPUs.", "Our DFT code, HSE06 single point with band energies (10 atoms, 48 k-points, bands at 2 k-points): 3.6 min on 16 vCPUs (AMD EPYC).", "Our DFT code, r²SCAN DFPT Γ-point phonons, permittivity and Born charges with their ground state (10 atoms, 128 k-points, further k-points of its own for the field's response): 8.3 min on 4 vCPUs (Intel Xeon 6975P-C).", "pydefect, finite-size charge corrections, 10 runs: 2 to 3 s each on 4 vCPUs (AMD EPYC), summing to 29 s.", "Its runs, timed or not, include those on the perfect crystal, and any on an element, but not those behind its hull of competing phases."]}}